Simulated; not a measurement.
{"formula": "C13H14N3O4P", "space_group": "C2", "property": "orbital make-up of the electronic states", "method": {"name": "r²SCAN+rVV10, with Löwdin's projections of the states", "program": "our DFT code", "known_error": "In our tests on 61 crystals, our DFT code and VASP agreed within 0.05 eV on a centre and 1 point on a share nine times in ten, but another choice of orbitals often changes a share by 10 to 60% of itself, and typically moves a centre by 0.1 eV, or by 0.3 for an early metal's d and 0.7 for a metal's p."}, "notes": ["Our DFT code projects the states on free atoms' orbitals, made orthogonal by Löwdin's method, and our own script averages over energy, so counts and shares are approximate.", "A shell's centre is the mean energy of the middle 80% of its filled states, over all its element's atoms, and its marks are the means around their 10% and 90% points. Its count includes its share of the bonds, so a formally empty shell has one too.", "Energies are from the valence-band top, and states are counted down to −12 eV. A shell may have gaps between its marks, so its centre is a mean and needn't be a level. Weight in a distant band can pull a mark far out, and the centre too.", "The shares of the highest filled and the lowest empty state are means over any states that are degenerate with them. Those within 0.3 eV can differ, since a flatter band nearby can outweigh that state.", "The rest of the states lies in shells that aren't named, such as most elements' outer s, or in no orbital, as between the atoms.", "The remaining notes are on the crystal's structure and ground state.", "In a crystal of molecules, the gap in r²SCAN+rVV10 was typically 35 to 45% narrower than by G₀W₀ in our tests."], "caution": "Some of these results are doubtful; see the notes after them.", "values": {"filled_shells": {"C 2p": {"electrons_per_atom": 2.7, "centre_eV": -5.21, "lower_mark_eV": -9.8, "upper_mark_eV": -1.2}, "H 1s": {"electrons_per_atom": 0.6, "centre_eV": -6.73, "lower_mark_eV": -10.2, "upper_mark_eV": -3.7}, "P 3p": {"electrons_per_atom": 1.1, "centre_eV": -6.58, "lower_mark_eV": -9.1, "upper_mark_eV": -3.9}, "O 2p": {"electrons_per_atom": 5.0, "centre_eV": -4.19, "lower_mark_eV": -8.6, "upper_mark_eV": -2.0}, "N 2p": {"electrons_per_atom": 3.6, "centre_eV": -6.12, "lower_mark_eV": -10.1, "upper_mark_eV": -1.5}}, "shares_within_0.3_eV_of_the_valence_band_top_percent": {"C 2p": 62, "N 2p": 35, "O 2p": 1, "the rest": 2}, "shares_within_0.3_eV_of_the_conduction_band_bottom_percent": {"C 2p": 77, "N 2p": 18, "H 1s": 1, "the rest": 4}, "shares_of_the_highest_filled_state_percent": {"C 2p": 64, "N 2p": 33, "the rest": 2}, "shares_of_the_lowest_empty_state_percent": {"C 2p": 77, "N 2p": 19, "the rest": 4}}, "structure": {"cell": {"a": 17.397, "b": 10.15, "c": 7.644, "beta": 110.23}, "sites": [["C", "4c", 0.0068, 0, 0.2613], ["C", "4c", 0.0884, 0.9976, 0.3983], ["C", "4c", 0.1076, 0.0806, 0.9465], ["C", "4c", 0.1189, 0.9459, 0.9249], ["C", "4c", 0.1171, 0.1152, 0.4967], ["C", "4c", 0.1414, 0.8864, 0.4319], ["C", "4c", 0.1691, 0.1582, 0.0672], ["C", "4c", 0.1921, 0.8828, 0.0201], ["C", "4c", 0.195, 0.1253, 0.6262], ["C", "4c", 0.2211, 0.9008, 0.5627], ["C", "4c", 0.2424, 0.0949, 0.1622], ["C", "4c", 0.2473, 0.0165, 0.6589], ["C", "4c", 0.254, 0.9602, 0.1383], ["H", "4c", 0.0015, 0.202, 0.8202], ["H", "4c", 0.0405, 0.8062, 0.737], ["H", "4c", 0.0579, 0.4284, 0.3686], ["H", "4c", 0.0615, 0.5748, 0.8757], ["H", "4c", 0.0636, 0.7378, 0.2857], ["H", "4c", 0.0761, 0.1991, 0.4725], ["H", "4c", 0.1624, 0.6965, 0.3849], ["H", "4c", 0.1601, 0.2623, 0.0853], ["H", "4c", 0.2, 0.7785, 1.0021], ["H", "4c", 0.187, 0.4175, 0.7839], ["H", "4c", 0.1917, 0.5214, 0.2373], ["H", "4c", 0.2147, 0.2162, 0.7025], ["H", "4c", 0.207, 0.6502, 0.7426], ["H", "4c", 0.2376, 0.3173, 0.4136], ["P", "2a", 0, 0.4358, 0], ["P", "2b", 0, 0.5688, 0.5], ["O", "4c", 0.0322, 0.3552, 0.177], ["O", "4c", 0.0354, 0.6487, 0.6776], ["O", "4c", 0.0718, 0.4778, 0.4904], ["O", "4c", 0.0727, 0.5282, 0.9978], ["N", "4c", 0.0292, 0.1099, 0.8291], ["N", "4c", 0.0466, 0.8995, 0.7964], ["N", "4c", 0.1218, 0.7705, 0.3366]], "relaxed_in": "r²SCAN+rVV10", "starting_structure": "a measured one from the Crystallography Open Database"}, "ground_state": {"method": "r²SCAN+rVV10", "program": "our DFT code", "energy_above_hull_meV_per_atom": 148, "magnetic_order": "none"}, "notes_on_the_results": {"notes": ["What a shell has below the lowest energy that is counted, as in the 2s bands of N, O and F, is left out, so its count can be short. That limit may run through a band here, so the marks and centres of H 1s and N 2p may depend on it."]}, "run_times": {"this_property": ["Our DFT code, r²SCAN+rVV10 single point with density of states (70 atoms, 36 k-points, 392-point k-mesh for the density of states): 3.9 min on 16 vCPUs (AMD EPYC)."]}}